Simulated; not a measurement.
{"property": "core-level binding energies and their shifts (XPS)", "surface": "bare amorphous Al₂O₃", "species": "BCl3 (boron trichloride), after a reaction on the surface. It is split into BCl2 (bonded to the surface's Al and O) and Cl (bonded to the surface's Al). Within the adsorbate 1 B–Cl bond opened. Within the slab 1 Al–O bond opened and 1 Al–O bond formed.", "structure_from": "r²SCAN+rVV10 in our DFT code relaxed it, after a search with a learned potential. That search was for the whole adsorbate and met this product on the way, so other products may lie lower, and the barrier to it wasn't calculated. In that functional it lies at -3.24 eV from the clean slab and the free adsorbate.", "series": ["Core levels of the products of the adsorption of BCl3 on bare Al₂O₃, changing its form and face", "Core levels of the products of the adsorption of BCl3 on amorphous Al₂O₃, changing how the surface is ended"], "slab": "The slab was cut from a glass that the learned potential PET-MAD-S 1.6 quenched from the melt, and that r²SCAN+rVV10 relaxed to zero stress. Its lower part is held, and carries three split water molecules. That potential placed the water, and annealed the slab, and r²SCAN+rVV10 then chose among several forms. Here its cell has 36 Al, 57 O, 6 H, B and 3 Cl in all, on 1.11 nm², which makes 0.90 of the added species per nm². This is one patch of 1.1 nm² of one glass, whose sites differ from each other and from other patches'.", "definition": "A binding energy is the energy that takes one electron out of that atom's core shell, with the other electrons relaxed and the nuclei held, as in the main line of an X-ray photoelectron spectrum (XPS). It counts from the clean face's vacuum level, with the substrate's own lines held where they are on the clean face, as spectra are aligned in practice. A measured spectrum counts from the sample's Fermi level, and so lies several eV lower, so it's the distances between the lines here, the substrate's included, that compare with one. A shift is this line less the other, so that a positive one is a higher binding energy. Its initial-state part is the change in the depth of the shell's Kohn–Sham level without a hole, and its final-state part is the rest, which is negative where the hole is better screened. Satellites, multiplets and vibrations are left out.", "method": "Plane-wave PAW DFT in VASP 6.6.1, in r²SCAN, HSE06 and PBEsol, all on that one structure, with a cutoff of 450 eV, real-space projectors, Gaussian smearing of 0.05 eV, the Γ point, and the Coulomb kernel cut off across the vacuum. The PAW files are Al_GW, O, H, B and Cl_GW. Each energy is the difference of two self-consistent total energies, with and without the hole (ΔSCF). The hole is spherical and has no spin, and the rest of the core is frozen. The runs have no spin. The electron leaves the slab. Our own classical correction turns the thin slab, with a hole in every cell, into a thick solid with one hole. It treats the hole as a charge in a layered dielectric (after Komsa and Pasquarello, Phys. Rev. Lett. 110, 095505, 2013), whose permittivity is the slab's own answer to a field in r²SCAN. With a hole the bands' fillings are held, with few or no empty bands, so VASP's warnings of too few bands and of their order are expected. The energy is minimised until a step gains under 3 meV, or for at most 16 steps (twice, if those still gain over 30), in PBEsol from the ground state's orbitals, and then in each other functional from the last one's. That aims at the state which grows out of the ground state, though where the hole pulls an empty level down, electrons can drift into it. Charges are Bader's, from critic2, and count the hole's own. They're only a rough guide to a shift, since a hole makes its atom's basin swell, and the border between two atoms of one element moves easily. So a species' gain of Bader electrons overstates what the hole draws from the slab, most of all where its atom is bonded to the surface. A bond here is a distance within about 0.4 Å of the sum of two covalent radii.", "scale": "The calculation gives only differences, so each functional is made to match one measured line of each element, which no shift depends on: B 1s at 199.98 eV in BCl3 gas (as given by Beach, 1985); Cl 2p3/2 at 207.39 eV in HCl gas (as given by Beach, 1985); O 1s at 539.9 eV in H2O gas (as given by Ozaki et al., 2016); Al 2p3/2 at 72.7 eV from the Fermi level in aluminium (as given by Preobrajenski et al., 2021), with HSE06 made to match r²SCAN on AlCl3 gas instead. ", "known_errors": "Our lab check was on OH, water and small molecules on oxides, half of them on TiO₂. r²SCAN missed 14 measured shifts between two lines of one element in one sample by 0.30 eV on average, or 11% of their mean size (HSE06 by 0.31 eV and PBEsol by 0.29 eV), and by 1.1 at most, and had the right sign in 14 of the 14 of 0.2 eV or more. It missed 4 distances between lines of unlike elements by 0.34 eV on average, or 0.16% (HSE06 by 0.26 eV and PBEsol by 0.53 eV), and by 0.5 at most. That met our own marks. It had no case like this one, with such a species on this sort of substrate, so these values' errors may be larger. The scale of Al is set in a metallic crystal, and carries over to other materials less well. On such scales r²SCAN's binding energies of gases were off from measurements by -0.1 to +0.1 eV for Sn, -1.2 to -0.3 eV for Ti, -1.1 to -0.3 eV for Cr, +0.3 to +0.4 eV for Fe and +0.2 to +0.9 eV for Co (at most 0.3%), and no other element was tested. A distance between such a line and another element's has that error too, and shifts between like compounds should be surer. On the molecules by which we chose the PAW files, r²SCAN's shifts differed on average from those of all-electron PySCF, whose whole core relaxes, by 0.10 eV for B (3%; 5 molecules; 0.12 eV in the final-state part alone), 0.09 eV for Cl (3%; 7 molecules; 0.03 eV in the final-state part alone), 0.03 eV for O (2%; 8 molecules; 0.05 eV in the final-state part alone) and 0.15 eV for Al (6%; 6 molecules; 0.09 eV in the final-state part alone). In tests on a few insulators and semiconductors, a line moved by 0.03 eV on average and 0.16 at most with the holes twice as far apart, at the same coverage (21 holes, in PBEsol); by 0.03 eV on average and 0.10 at most with a thicker slab (9 holes, in PBEsol); by 0.01 eV on average and 0.08 at most with a finer k-mesh (15 holes, in PBEsol); by 0.03 eV on average and 0.13 at most with a cutoff of 600 eV and exact projectors (9 holes, in r²SCAN). Between our thin slabs of one compound, the distance of the substrate's own lines from each other varies by up to about 0.4 eV (0.7 in SrTiO₃). No shift of a surface species from a free molecule was checked against measurements, and such a one also has the error of the face's vacuum level. The lines are for this coverage, and include the field of the species in the other cells. In three PBEsol tests outside metals, a quarter of the coverage moved a line by 0.14 to 0.37 eV, or 14 to 27% of the species' change to the vacuum level. A line also depends on its structure: bonds 0.02 Å shorter moved one molecule's Hf 4f by 0.22 eV.", "not_calculated": "The lines of 1 further sort of atom in or beside the species.", "substrate": {"about": "Its own lines are of a hole on one atom near the clean slab's middle, which is only 4 Å under its outermost atoms, moved by their initial-state shifts to the mean of that element's atoms there.", "binding_energy_eV": {"Al 2p3/2": {"r²SCAN": 80.01, "HSE06": 79.96, "PBEsol": 79.77}, "O 1s": {"r²SCAN": 536.87, "HSE06": 536.83, "PBEsol": 536.89}}, "standard_deviation_of_those_atoms'_levels_in_r²SCAN_eV": {"Al": 0.31, "O": 0.49}, "electronic_permittivity_in_the_slab's_middle_in_r²SCAN": 2.8, "change_of_the_vacuum_level_from_the_clean_face's_in_r²SCAN_eV": 0.33}, "lines": [{"line": "B 1s", "atom": "B1", "which_is": "B in BCl2, bonded to 2 Cl, and to 2 O of the surface", "atoms_like_it_with_itself": 1, "bond_lengths_ang": {"Cl": [1.79, 2.07], "surface O": [1.44, 1.47]}, "height_over_the_clean_face's_outermost_heavy_atom_ang": 0.8, "binding_energy_eV": {"r²SCAN": 199.26, "HSE06": 199.21, "PBEsol": 199.23}, "shifts": [{"from": "free BCl3's B bonded to 3 Cl", "eV": {"r²SCAN": -0.72, "HSE06": -0.77, "PBEsol": -0.75}, "initial-state_part_in_r²SCAN_eV": 0.13, "final-state_part_in_r²SCAN_eV": -0.85}], "in_r²SCAN": {"bader_charge_without_and_with_the_hole_e": [2.2, 1.3], "species'_gain_of_bader_electrons_with_the_hole": 0.77, "correction_for_the_hole's_images_already_included_eV": 2.95}}, {"line": "Cl 2p3/2", "atom": "Cl2", "which_is": "Cl, bonded to Al of the surface", "atoms_like_it_with_itself": 1, "bond_lengths_ang": {"surface Al": [2.19]}, "height_over_the_clean_face's_outermost_heavy_atom_ang": 0.4, "binding_energy_eV": {"r²SCAN": 204.3, "HSE06": 204.28, "PBEsol": 204.33}, "shifts": [{"from": "free BCl3's Cl bonded to B", "eV": {"r²SCAN": -2.58, "HSE06": -2.61, "PBEsol": -2.53}, "initial-state_part_in_r²SCAN_eV": -1.38, "final-state_part_in_r²SCAN_eV": -1.2}], "in_r²SCAN": {"bader_charge_without_and_with_the_hole_e": [-0.8, 0.0], "species'_gain_of_bader_electrons_with_the_hole": 0.16, "correction_for_the_hole's_images_already_included_eV": 2.81}}, {"line": "Cl 2p3/2", "atom": "Cl3", "which_is": "Cl in BCl2, bonded to B, and to Al of the surface", "atoms_like_it_with_itself": 1, "bond_lengths_ang": {"B": [2.07], "surface Al": [2.26]}, "height_over_the_clean_face's_outermost_heavy_atom_ang": 1.5, "binding_energy_eV": {"r²SCAN": 205.84, "HSE06": 205.85, "PBEsol": 205.82}, "shifts": [{"from": "free BCl3's Cl bonded to B", "eV": {"r²SCAN": -1.04, "HSE06": -1.05, "PBEsol": -1.05}, "initial-state_part_in_r²SCAN_eV": 0.13, "final-state_part_in_r²SCAN_eV": -1.17}], "in_r²SCAN": {"bader_charge_without_and_with_the_hole_e": [-0.72, 0.03], "species'_gain_of_bader_electrons_with_the_hole": 0.18, "correction_for_the_hole's_images_already_included_eV": 2.99}}, {"line": "Cl 2p3/2", "atom": "Cl4", "which_is": "Cl in BCl2, bonded to B", "atoms_like_it_with_itself": 1, "bond_lengths_ang": {"B": [1.79]}, "height_over_the_clean_face's_outermost_heavy_atom_ang": 2.3, "binding_energy_eV": {"r²SCAN": 205.2, "HSE06": 205.2, "PBEsol": 205.19}, "shifts": [{"from": "free BCl3's Cl bonded to B", "eV": {"r²SCAN": -1.68, "HSE06": -1.7, "PBEsol": -1.68}, "initial-state_part_in_r²SCAN_eV": -0.82, "final-state_part_in_r²SCAN_eV": -0.86}], "in_r²SCAN": {"bader_charge_without_and_with_the_hole_e": [-0.71, 0.06], "species'_gain_of_bader_electrons_with_the_hole": 0.17, "correction_for_the_hole's_images_already_included_eV": 3.09}}, {"line": "O 1s", "atom": "O5", "which_is": "surface O bonded to 2 Al, and to B of the species", "atoms_like_it_with_itself": 2, "bond_lengths_ang": {"Al": [1.8, 1.91], "species B": [1.47]}, "height_over_the_clean_face's_outermost_heavy_atom_ang": 0.2, "binding_energy_eV": {"r²SCAN": 538.09, "HSE06": 538.09, "PBEsol": 538.11}, "shifts": [{"from": "the substrate's own line", "eV": {"r²SCAN": 1.22, "HSE06": 1.27, "PBEsol": 1.22}, "initial-state_part_in_r²SCAN_eV": 0.97, "final-state_part_in_r²SCAN_eV": 0.25}], "in_r²SCAN": {"bader_charge_without_and_with_the_hole_e": [-1.64, -0.94], "range_of_the_like_atoms'_initial-state_shifts_from_this_one_eV": [0.0, 0.07], "correction_for_the_hole's_images_already_included_eV": 2.85}}, {"line": "Al 2p3/2", "atom": "Al6", "which_is": "surface Al bonded to 4 O, and to Cl of the species", "atoms_like_it_with_itself": 1, "bond_lengths_ang": {"O": [1.81, 1.85, 1.85, 1.93], "species Cl": [2.19]}, "height_over_the_clean_face's_outermost_heavy_atom_ang": -1.0, "binding_energy_eV": {"r²SCAN": 80.61, "HSE06": 80.57, "PBEsol": 80.34}, "shifts": [{"from": "the substrate's own line", "eV": {"r²SCAN": 0.6, "HSE06": 0.6, "PBEsol": 0.57}, "initial-state_part_in_r²SCAN_eV": 0.59, "final-state_part_in_r²SCAN_eV": 0.01}], "in_r²SCAN": {"bader_charge_without_and_with_the_hole_e": [2.48, 2.87], "correction_for_the_hole's_images_already_included_eV": 2.69}}, {"line": "Al 2p3/2", "atom": "Al7", "which_is": "surface Al bonded to 3 O, and to Cl of the species", "atoms_like_it_with_itself": 1, "bond_lengths_ang": {"O": [1.68, 1.76, 1.8], "species Cl": [2.26]}, "height_over_the_clean_face's_outermost_heavy_atom_ang": -0.1, "binding_energy_eV": {"r²SCAN": 80.68, "HSE06": 80.65, "PBEsol": 80.44}, "shifts": [{"from": "the substrate's own line", "eV": {"r²SCAN": 0.66, "HSE06": 0.69, "PBEsol": 0.67}, "initial-state_part_in_r²SCAN_eV": 0.43, "final-state_part_in_r²SCAN_eV": 0.23}], "in_r²SCAN": {"bader_charge_without_and_with_the_hole_e": [2.46, 2.87], "correction_for_the_hole's_images_already_included_eV": 2.81}}, {"line": "Al 2p3/2", "atom": "Al8", "which_is": "surface Al bonded to 5 O", "atoms_like_it_with_itself": 1, "bond_lengths_ang": {"O": [1.81, 1.83, 1.86, 1.87, 1.88]}, "height_over_the_clean_face's_outermost_heavy_atom_ang": -2.4, "binding_energy_eV": {"r²SCAN": 80.07, "HSE06": 80.02, "PBEsol": 79.83}, "shifts": [{"from": "the substrate's own line", "eV": {"r²SCAN": 0.06, "HSE06": 0.05, "PBEsol": 0.06}, "initial-state_part_in_r²SCAN_eV": -0.06, "final-state_part_in_r²SCAN_eV": 0.12}], "in_r²SCAN": {"bader_charge_without_and_with_the_hole_e": [2.51, 2.97], "correction_for_the_hole's_images_already_included_eV": 2.58}}], "agreement_of_the_functionals": {"shifts_whose_sign_they_agree_on": 7, "shifts_whose_sign_they_disagree_on": 0, "other_shifts_within_0.1_eV_of_zero_in_one_or_more": 1, "their_mean_span": "0.03 eV, or 3% of the shifts' mean size"}, "clean_face's_top_atoms'_binding_energies_in_r²SCAN_eV": ["O bonded to 3 Al, 0.7 Å deep: 536.45", "O bonded to 3 Al, 1.3 Å deep: 537.56", "Al bonded to 4 O, 1.8 Å deep: 80.06", "O bonded to 2 Al, 1.2 Å deep: 535.84", "O bonded to 2 Al, 0.9 Å deep: 536.95", "Al bonded to 5 O, 0.9 Å deep: 79.80", "Al bonded to 5 O, 2.2 Å deep: 80.39", "Al bonded to 3 O, 0.5 Å deep: 79.98"], "structure": {"about": "In Å, with z along the outward normal. The atoms with lines are numbered, and the rest of the species and the slab's nearest atoms follow.", "cell_ang": [[10.363, 0.0, 0.0], [-0.074, 10.699, 0.0], [0.0, 0.0, 23.0]], "atoms": ["B1 0.00 0.00 0.00", "Cl2 -1.70 -3.39 -0.40", "Cl3 1.94 0.07 0.71", "Cl4 -1.07 -0.20 1.42", "O5 -0.05 1.31 -0.68", "Al6 -0.21 -2.61 -1.80", "Al7 1.71 1.57 -0.96", "Al8 1.86 -3.88 -3.22", "O -0.22 -0.90 -1.10", "O 2.69 2.90 -1.23", "O 2.21 0.46 -2.23", "O 0.92 -3.76 -4.77", "O 0.35 -4.29 -2.18", "O 2.33 -5.64 -3.38", "O 1.39 -2.19 -2.64", "O 3.68 -3.69 -3.61", "Al -1.25 0.49 -1.92", "O -1.29 -2.38 -3.38", "O -2.37 1.91 -2.11", "Al 1.16 -0.56 -3.20", "O -0.30 0.49 -3.40", "Al 4.02 -5.49 -4.21", "Al -0.95 -5.22 -2.79", "Al 3.91 0.22 -2.56", "Al 1.74 -4.58 -6.19", "O -4.00 -3.38 -2.41", "Al -3.00 -1.99 -2.99", "Al 1.26 -6.87 -4.02", "Al 4.15 3.19 -2.11", "Al -0.76 -3.29 -4.88", "Al 4.89 -2.56 -3.11", "O -2.50 -5.96 -2.31"]}, "run_times": ["the ground state of a slab in VASP, in PBEsol and then r²SCAN and then HSE06, with its answer to a field (103 atoms): 678 s on 16 vCPUs (AMD EPYC).", "a core hole of a slab in VASP, in PBEsol and then r²SCAN and then HSE06, 8 runs (103 atoms): 351 to 949 s each on 16 vCPUs (AMD EPYC, Intel Xeon)."]}